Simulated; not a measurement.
{"formula": "CrAsF", "space_group": "C2/m", "property": "altermagnetism and spin splitting", "method": {"name": "r²SCAN+rVV10", "program": "dft", "known_error": "Its classing of a given order agreed with a second analysis for all 137 antiferromagnets in our tests, so it is as sure as the calculated order and structure."}, "notes": ["These values belong to the calculated collinear order, which may well not be the real one, and another order would have others.", "The remaining notes are on the crystal's structure and ground state.", "Without a U, r²SCAN+rVV10 can turn an insulating oxide or halide with moments into a metal.", "r²SCAN+rVV10 can give a metal moments that are too large, or that the real one lacks, and can choose the wrong order.", "r²SCAN's large moments on Cr made several metals' volumes over 5% too large in our tests."], "caution": "The crystal's structure or ground state is in some doubt; see the notes after the results.", "structure": {"cell": {"a": 6.235, "b": 21.652, "c": 3.1, "beta": 118.32}, "sites": [["Cr", "4g", 0, 0.2014, 0], ["Cr", "4i", 0.2452, 0, 0.7456], ["As", "4g", 0, 0.0767, 0], ["As", "4h", 0, 0.4253, 0.5], ["F", "8j", 0.2268, 0.2025, 0.7201]], "relaxed_in": "r²SCAN+rVV10", "starting_structure": "a calculated one from the Alexandria database"}, "values": {"is_altermagnet": false, "largest_spin_moment_within_a_sphere_μB": 2.91, "best_other_order_less_best_altermagnet_meV_per_magnetic_atom": -72}, "ground_state": {"method": "r²SCAN+rVV10", "program": "dft", "energy_above_hull_meV_per_atom": 268, "magnetic_order": "antiferromagnetic", "kind_of_order_is_decided_in_this_method": false}, "notes_on_the_results": {"notes": ["In the calculated order, spins are opposed in all of the Cr2–Cr2 pairs at 2.69 Å and in none at 2.80 Å. An element's sites are numbered as they come in the structure. The real crystal's pattern can be another.", "It isn't an altermagnet, since a translation takes one spin's atoms to the other's, which makes the two spins' bands the same at every k-point. Of the orders that were searched, the best altermagnet lies 72 meV per Cr higher.", "The remaining notes are on the crystal's structure and ground state.", "The crystal's relaxation began in space group Amm2 with 6 atoms in the primitive cell, and didn't keep that symmetry.", "The magnetic order is undecided, since the orders that were compared may have ended in different structures or states."]}}